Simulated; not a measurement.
{"formula": "V2Te3Se", "space_group": "Pm", "property": "relaxed structure and formation energy", "method": {"name": "r²SCAN+rVV10", "program": "dft", "known_error": "On layered crystals in our tests, it missed measured formation enthalpies by 0.08 eV per atom and volumes by 1.9% on average. Its competing phases and elements may have used any of our builds. Put on one zero, their energies agreed within 0.13 meV per atom in nine of ten, but about one magnetic run in fifty ended in another state."}, "notes": ["A learned potential took the relaxation's first steps, and DFT finished it. No distortion of lower symmetry was looked for, except any that an order of spins or orbitals brings, so the crystal may be unstable against one.", "The values with spin–orbit coupling rest on a further run, with no atom moved and the spins started along c. All the others leave it out.", "The hull is built from a list of measured and predicted phases of these elements, in the same method. Most of those were relaxed by a learned potential and then loosely by DFT, which in a few left the potential's cell as it was.", "In our tests the cohesive energies of 22 transition metals missed by 0.4 eV per atom on average, and a compound carries its elements' errors in proportion.", "The states at the Fermi level are averaged over about 0.1 eV.", "A label such as V1 counts that element's sites, in the structure's order.", "The formation energy is relative to bcc V, trigonal Te and trigonal Se.", "Our list of phases has no other structure of this formula, so none was compared.", "Without a U, r²SCAN+rVV10 can turn an insulating sulfide or selenide with moments into a metal, as r²SCAN did GaV₄S₈ in our tests, though most such metals had no gap in HSE06 either.", "r²SCAN+rVV10 can give a metal moments that are too large, or that the real one lacks, and can choose the wrong order.", "r²SCAN's large moments on V made several metals' volumes over 5% too large in our tests."], "caution": "Some of these results are doubtful; see the notes after them.", "structure": {"cell": {"a": 6.544, "b": 3.534, "c": 6.338, "beta": 90.62}, "sites": [["V", "1a", 0, 0, 0], ["V", "1b", 0.418, 0.5, 0.0116], ["Te", "1a", 0.2914, 0, 0.2983], ["Te", "1a", 0.6362, 0, 0.7754], ["Te", "1b", 0.7817, 0.5, 0.244], ["Se", "1b", 0.1281, 0.5, 0.7612]], "relaxed_in": "r²SCAN+rVV10", "before_relaxation": {"source": "a calculated one from the Open Quantum Materials Database", "space_group": "Pm", "cell": {"a": 6.503, "b": 3.51, "c": 6.55, "beta": 90.78}, "sites": [["V", "1a", 0, 0, 0], ["V", "1b", 0.4095, 0.5, 0.0104], ["Te", "1a", 0.2888, 0, 0.2935], ["Te", "1a", 0.6312, 0, 0.7822], ["Te", "1b", 0.7789, 0.5, 0.2351], ["Se", "1b", 0.1244, 0.5, 0.7626]]}}, "values": {"formation_energy_eV_per_atom": -0.569, "energy_above_hull_meV_per_atom": 80, "cohesive_energy_eV_per_atom": 3.92, "band_gap_eV": 0.0, "states_at_fermi_level_per_eV_per_atom": 0.44, "unenhanced_sommerfeld_coefficient_mJ_per_K2_per_mol_of_atoms": 1.04, "density_g_per_cm3": 6.39, "volume_Å3_per_atom": 24.43, "magnetic_order": "antiferromagnetic", "kind_of_order_is_decided_in_this_method": false, "net_moment_μB_per_formula_unit": 0.0, "formation_energy_with_spin_orbit_eV_per_atom": -0.569, "band_gap_with_spin_orbit_eV": 0.0, "states_at_fermi_level_with_spin_orbit_per_eV_per_atom": 0.44, "dimensions_of_bonding": 2, "is_polar": true, "nearest_neighbours_Å": {"V–Se": 2.46, "V–Te": 2.67}, "neighbours": {"V1": "2 Se at 2.48 Å, 4 Te (1 at 2.67 and 3 at 2.76 Å) and 2 V at 3.26 Å [VSe₂Te₄ octahedron, angles 80 to 101°]", "V2": "1 Se at 2.46 Å, 5 Te (2 at 2.67, 2 at 2.73 and 1 at 2.79 Å) and 2 V at 3.26 Å [VSeTe₅ octahedron, angles 81 to 101°]", "Te1": "3 V at 2.67 Å", "Te2": "3 V (2 at 2.73 and 1 at 2.76 Å)", "Te3": "3 V (2 at 2.76 and 1 at 2.79 Å)", "Se": "3 V (1 at 2.46 and 2 at 2.48 Å)"}, "lowest_mixture_of_other_formulas": [{"formula": "VTe2", "space_group": "Pa-3", "share_of_atoms": 0.625, "formation_energy_eV_per_atom": -0.547, "structure_is_by_analogy": true}, {"formula": "V3Se4", "space_group": "C2/m", "share_of_atoms": 0.292, "formation_energy_eV_per_atom": -1.055, "structure_is_from": "the Materials Project"}, {"formula": "Te", "share_of_atoms": 0.083}], "energy_above_that_mixture_meV_per_atom": 80}, "notes_on_the_results": {"notes": ["Through its 4 Te and 2 Se, V1 shares edges with 6 V. Through its 5 Te and 1 Se, V2 shares edges with 6 V.", "The strongest bonds, judged by their lengths, form layers, and the shortest contact between those is Te–Se at 3.60 Å.", "The relaxed crystal is itself among the listed phases, one from OQMD.", "The magnetic order is undecided, since the lowest states are too close to rank with confidence."]}, "run_times": {"relaxation_and_ground_state": ["The learned potential PET-OMat, first guess at the structure, which DFT may not use (6 atoms): 13 s on 4 vCPUs (AMD EPYC).", "r²SCAN+rVV10 single point, 2 runs (6 atoms): 14 s (72 k-points, spin-polarised) and 14 s (288 k-points, light settings) on 4 vCPUs (AMD EPYC).", "r²SCAN+rVV10 single point, 15 runs (spin-polarised, light settings): from 9 s (6 atoms, 288 k-points) to 53 s (12 atoms, 160 k-points) on 16 vCPUs (AMD EPYC), summing to 4.6 min.", "r²SCAN+rVV10 relaxation, 5 runs (spin-polarised): from 28 s (6 atoms, 252 k-points, 7 steps) to 79 s (12 atoms, 280 k-points, 4 steps) on 16 vCPUs (AMD EPYC), summing to 3.9 min.", "r²SCAN+rVV10 single point with band energies (12 atoms, 280 k-points, bands at 236 k-points, spin-polarised): 67 s on 16 vCPUs (AMD EPYC).", "r²SCAN+rVV10 single point with density of states (12 atoms, 70 k-points, 560-point k-mesh for the density of states, spin-polarised): 32 s on 16 vCPUs (AMD EPYC).", "r²SCAN+rVV10+SOC single point with density of states (12 atoms, 70 k-points, 560-point k-mesh for the density of states): 72 s on 16 vCPUs (AMD EPYC).", "Together these used 3.1 vCPU-hours."]}}